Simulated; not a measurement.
{"formula": "Ta3Cr", "space_group": "Immm", "property": "relaxed structure and formation energy", "method": {"name": "r²SCAN", "program": "dft", "known_error": "On alloys and other crystals with few anions or none in our tests, it missed measured formation enthalpies by 0.05 eV per atom and volumes by 1.5% on average. Its competing phases and elements may have used any of our builds. Put on one zero, their energies agreed within 0.13 meV per atom in nine of ten, but about one magnetic run in fifty ended in another state."}, "notes": ["A learned potential took the relaxation's first steps, and DFT finished it. No distortion of lower symmetry was looked for, except any that an order of spins or orbitals brings, so the crystal may be unstable against one.", "The values with spin–orbit coupling rest on a further run, with no atom moved. All the others leave it out.", "The hull is built from a list of measured and predicted phases of these elements, in the same method. Most of those were relaxed by a learned potential and then loosely by DFT, which in a few left the potential's cell as it was.", "In our tests the cohesive energies of 22 transition metals missed by 0.4 eV per atom on average, and a compound carries its elements' errors in proportion.", "The states at the Fermi level are averaged over about 0.1 eV.", "A label such as Ta1 counts that element's sites, in the structure's order.", "The formation energy is relative to bcc Ta and antiferromagnetic bcc Cr.", "r²SCAN puts the magnetic metals Cr, Fe and Co too low in energy beside many of their compounds, so one that has been made can seem unstable, most of all where that element is among its competing phases. In our tests, the formation energies of CoSb, Co₂P, Zr₂Co, HfCo₂, FeGe, FeSi and Cr₃Si lay about 0.1 to 0.2 eV per atom above measured ones, but those of Pt's alloys with Cr or Fe (CrPt₃, FePt, FePt₃ and Fe₃Pt) lay about as far below."], "structure": {"cell": {"a": 3.172, "b": 4.59, "c": 9.03}, "sites": [["Ta", "2a", 0, 0, 0], ["Ta", "4j", 0.5, 0, 0.2671], ["Cr", "2c", 0.5, 0.5, 0]], "relaxed_in": "r²SCAN", "before_relaxation": {"source": "a calculated one from the Alexandria database", "space_group": "Immm", "cell": {"a": 3.199, "b": 4.606, "c": 9.047}, "sites": [["Ta", "2a", 0, 0, 0], ["Ta", "4j", 0.5, 0, 0.2653], ["Cr", "2c", 0.5, 0.5, 0]]}}, "values": {"formation_energy_eV_per_atom": 0.088, "energy_above_hull_meV_per_atom": 96, "cohesive_energy_eV_per_atom": 6.75, "band_gap_eV": 0.0, "states_at_fermi_level_per_eV_per_atom": 0.91, "unenhanced_sommerfeld_coefficient_mJ_per_K2_per_mol_of_atoms": 2.16, "density_g_per_cm3": 15.03, "volume_Å3_per_atom": 16.43, "magnetic_order": "none", "formation_energy_with_spin_orbit_eV_per_atom": 0.079, "band_gap_with_spin_orbit_eV": 0.0, "states_at_fermi_level_with_spin_orbit_per_eV_per_atom": 0.91, "dimensions_of_bonding": 3, "is_polar": false, "nearest_neighbours_Å": {"Ta–Cr": 2.63}, "neighbours": {"Ta1": "4 Cr at 2.79 Å and 10 Ta (4 at 2.89, 4 at 3.11 and 2 at 3.17 Å)", "Ta2": "4 Cr (2 at 2.63 and 2 at 3.33 Å) and 10 Ta at 2.81 to 3.17 Å", "Cr": "12 Ta (4 at 2.63, 4 at 2.79 and 4 at 3.33 Å) and 2 Cr at 3.17 Å"}, "lowest_mixture_of_other_formulas": [{"formula": "Ta", "space_group": "P-42_1m", "share_of_atoms": 0.75, "formation_energy_eV_per_atom": -0.01, "lies_below_the_elements_reference": true, "structure_is_from": "the Materials Project"}, {"formula": "Cr", "share_of_atoms": 0.25}], "energy_above_that_mixture_meV_per_atom": 96}, "notes_on_the_results": {"notes": ["Another structure of this formula, one built by analogy with a form of Ta₃W, in space group Fm-3m, lies 41 meV per atom above the crystal.", "No lower state came from starting with parallel or opposed spins."]}, "run_times": {"relaxation_and_ground_state": ["The learned potential PET-OMat, first guess at the structure, which DFT may not use (4 atoms): 7 s on 4 vCPUs (Intel Xeon).", "r²SCAN single point, 15 runs: from 5 s (4 atoms, 512 k-points, light settings) to 34 s (8 atoms, 240 k-points, spin-polarised, light settings) on 4 vCPUs (Intel Xeon), summing to 3.5 min.", "r²SCAN single point, 4 runs (spin-polarised, light settings): from 9 s (16 atoms, 144 k-points) to 43 s (16 atoms, 140 k-points) on 16 vCPUs, summing to 86 s.", "r²SCAN relaxation (4 atoms, 512 k-points, 6 steps): 11 s on 4 vCPUs (Intel Xeon).", "r²SCAN relaxation, 5 runs: from 12 s (4 atoms, 480 k-points, spin-polarised, 8 steps) to 24 s (4 atoms, 3,456 k-points, 7 steps) on 16 vCPUs (Intel Xeon), summing to 94 s.", "r²SCAN single point (8 atoms, 240 k-points, spin-polarised, light settings): 4.6 min on 4 vCPUs (Intel Xeon).", "r²SCAN single point with band energies (4 atoms, 648 k-points, bands at 478 k-points): 15 s on 4 vCPUs (Intel Xeon).", "r²SCAN single point with density of states (4 atoms, 3,087 k-points): 15 s on 16 vCPUs (Intel Xeon).", "r²SCAN+SOC single point with density of states (4 atoms, 3,087 k-points): 22 s on 16 vCPUs (Intel Xeon).", "Together these used 93 vCPU-minutes."]}}